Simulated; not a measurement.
{"fragment": "HCO", "formula": "CHO", "covered_by": "F*, 12 in the cell, or 11.9 a nm²", "face": "Rh(111)", "about": "Part of a network of reactions for the thermal atomic layer deposition of Rh on itself. The slab was cut from the crystal at rev-vdW-DF2's lattice (a = 3.811 Å), and is 6.6 Å thick, with its lowest 50% of atoms held. In rev-vdW-DF2's tests of this slab with Cl, CO and an adatom, a finer k-mesh than the energies' moved an energy of adsorption by up to 0.01 eV (0.6%), a wider cell (where the site was the same) by 0.04 eV (2.1%), and more held layers by 0.06 eV (3.0%), where the percentages are of those energies' mean size. The clean slab has no moment in rev-vdW-DF2, but r²SCAN+rVV10 has a magnetic state that is 3 meV an atom lower, which isn't used.", "method": "Plane-wave PAW DFT in our DFT code. rev-vdW-DF2 made the structures and vibrations, from starts that learned potentials proposed, and r²SCAN+rVV10, optB88-vdW and RPBE are single points on those structures. optB88-vdW is close kin to rev-vdW-DF2, so their agreement shows little. RPBE has no dispersion, so it binds large fragments too weakly, to the slab and to each other. A star marks what is adsorbed. Energies are electronic, with no zero-point energy unless they say so. PET-MAD ran with D3 dispersion. The slab is Rh64, with its lowest 32 atoms held, in a cell of 1.01 nm² by 22.5 Å, with a dipole correction. Its k-mesh is 2×2 shifted for structures and 3×3 shifted for energies, which are extrapolated from a Gaussian smearing of 0.2 eV. Each energy had a search for lower electronic states. rev-vdW-DF2's also tested for a magnet, and the other methods have spin only where it found one. In a bond or a structure the slab's atoms are marked (s) and the layer's (l), and z is from the slab's highest atom under the layer alone. Atoms count as bonded within 1.22 times the sum of their covalent radii plus 0.1 Å, and hollows of different stacking aren't told apart. Wavenumbers are with the slab held still, so by the reduced mass the stretch of a bond to one of its atoms is too low, by up to about half where that atom is much the lighter. The layer is held still too, so the stretch of a heavy atom's bond to one of its light atoms can be several times too low. The layer's copies are spectators, and whatever the equation names is added to them. Every structure has that same count, which stay whole on the slab but are arranged anew, and its energy is taken against the layer alone, as its own search arranged it, which needn't be the lowest way. What is added can squeeze the spectators into the rest of a small cell, which can cost more than on a wide face at this coverage. Only a metal atom that is added, bare or in a complex, may bond to spectators, and not if one of its ligands is their like. Any other bond to one counts as another species, and so as another step. Whether such a layer would form, or last at a process's temperature, isn't tested here.", "the_layer_alone_in_rev-vdW-DF2": {"copies_by_their_bonds": {"F to 2 Rh": 6, "F to 1 Rh": 4, "F to 3 Rh": 2}}, "known_errors": ["Against 9 binding energies of H, O and small molecules on Ru, Rh and Ir, derived from measurements, the mean absolute error was 0.33 eV (29% of the mean size) in rev-vdW-DF2, 0.49 (43%) in r²SCAN+rVV10, 0.33 (29%) in optB88-vdW and 0.29 (25%) in RPBE. In rev-vdW-DF2, all of them were too strong. RPBE's error is mostly that of NH₃ and two alkanes, which it binds too weakly or not at all. In rev-vdW-DF2, 7 differences between them of over 0.2 eV (0.61 on average) were 25% off, and 100% had the right sign. So rev-vdW-DF2 missed our pass mark (0.2 eV and 25%, with differences under 50% off and 85% right in sign). Trends between faces are barely tested. No measured case had a halogen, a precursor or a large ligand, or was on Mo or a compound.", "That check is of clean faces. Among spectators only two values were checked, water's binding among O on Ru and CO's barrier to burning among O on Rh (with 0.44 of a layer, against the measured 0.5), and the mean absolute error was 0.18 eV (20% of the mean size) in rev-vdW-DF2, 0.33 (37%) in r²SCAN+rVV10, 0.18 (21%) in optB88-vdW and 0.27 (30%) in RPBE. These are too few for a pass.", "A lower arrangement may exist. A fragment that is no step's reactant has seldom had such a start.", "Of 161 random states and tops on covered faces, a search twice as long from another seed found one lower by over 0.1 eV for 29 (18%), by 1.12 eV at most, and only a higher one for 25. It found one for 1 of the 2 that had none.", "In 14 random cases with no spin in the narrower cells, VASP's r²SCAN+rVV10 gave the saddles' heights over their two ends within 0.008 eV of this program's on average (1.0% of their mean size), and 0.04 eV at worst."], "search": "The learned potential PET-MAD relaxed 72 starts, and then 48 changes to the lowest. Some were set aside, as it bonded to a spectator (25 starts); a spectator rose out of contact with the slab (11 starts). Another learned potential relaxed the lowest again. DFT relaxed 5 of the proposed structures.", "reaction": "CH4(g) + H2O(g) → HCO* + 2.5 H2(g)", "its_energy_eV": {"covered": {"rev-vdW-DF2": 2.04, "r²SCAN+rVV10": 2.16, "optB88-vdW": 1.96, "RPBE": 3.01, "range": "1.05 eV, 46% of their mean size (0.20 eV without RPBE)", "signs": "agree"}, "clean": {"rev-vdW-DF2": 1.21, "r²SCAN+rVV10": 1.28, "optB88-vdW": 1.18, "RPBE": 1.91}}, "rise_from_the_clean_face_eV": {"rev-vdW-DF2": 0.83, "r²SCAN+rVV10": 0.88, "optB88-vdW": 0.78, "RPBE": 1.1, "range": "0.32 eV, 36% of their mean size (0.10 eV without RPBE)", "signs": "agree"}, "in_rev-vdW-DF2": {"bonded": "C to 1 Rh; O to 1 Rh", "bonded_on_the_clean_face": "C to 2 Rh; O to 1 Rh", "bonds_to_the_slab_Å": {"C1–Rh(s)": [1.98], "O3–Rh(s)": [2.14]}, "own_bonds_Å": {"C1–H2": 1.11, "C1–O3": 1.22}, "bader_charge_e": 0.1, "bader_charges_e": {"C1": 0.85, "H2": 0.21, "O3": -0.96}, "work_function_eV": {"the_layer_alone": 8.14, "with_it": 7.76}, "wavenumbers_cm-1": "178 212 269 334 528 755 1088 1556 2919", "to_the_nearest_spectators_Å": ["C1–F(l) 2.57", "O3–F(l) 2.72", "C1–F(l) 2.80"], "structure_Å": "C1 0.00 0.00 1.88; H2 0.40 -0.61 2.72; O3 -0.64 1.03 2.02; Rh(s) 0.35 -0.63 0.04; Rh(s) -0.97 1.59 -0.02; F(l) -2.34 -1.07 1.83; F(l) -0.89 3.70 1.57; F(l) 1.82 2.12 1.80"}, "doubts": ["Some of these results are doubtful; see the notes after them."], "notes_on_the_results": {"doubts": ["In rev-vdW-DF2 4 of 5 starts of HCO* didn't stay as they were. The lowest of those became CO* + H*, 2.47 eV below the given state, which may be short-lived.", "In rev-vdW-DF2 1 of 3 starts of HCO* on the clean face didn't stay as they were. The lowest of those became CO* + H*, 1.05 eV below the given state, which may be short-lived."]}, "run_times": ["a search for a fragment's layers with the learned potential PET-MAD (88 atoms): 1,709 s on 16 vCPUs (AMD EPYC).", "anneals by molecular dynamics, and relaxations with a learned potential, and not DFT (76 atoms): 104 s on one shared H100.", "relaxations with a learned potential, and not DFT, 2 runs (76 to 79 atoms): 2 to 4 s each on one shared H100.", "rev-vdW-DF2 relaxation of a slab in our DFT code, 9 runs (76 to 79 atoms): 58 to 919 s each on 16 vCPUs (AMD EPYC, Intel Xeon).", "rev-vdW-DF2 single point on a slab in our DFT code, with a search for lower electronic states, 3 runs (76 to 79 atoms): 21 to 303 s each on 16 vCPUs (AMD EPYC).", "a search for a fragment's poses with the learned potential PET-MAD (67 atoms): 134 s on 16 vCPUs (AMD EPYC).", "a search for a fragment's poses among spectators with the learned potential PET-MAD (79 atoms): 593 s on 16 vCPUs (Intel Xeon).", "r²SCAN+rVV10 single point on a slab in our DFT code, with a search for lower electronic states, 2 runs (76 to 79 atoms): 120 to 225 s each on 16 vCPUs (AMD EPYC, Intel Xeon).", "optB88-vdW single point on a slab in our DFT code, with a search for lower electronic states, 2 runs (76 to 79 atoms): 36 to 165 s each on 16 vCPUs (AMD EPYC, Intel Xeon).", "RPBE single point on a slab in our DFT code, with a search for lower electronic states, 2 runs (76 to 79 atoms): 35 to 74 s each on 16 vCPUs (AMD EPYC, Intel Xeon).", "rev-vdW-DF2 force constants of an adsorbate by finite differences in our DFT code (79 atoms): 341 s on 16 vCPUs (Intel Xeon)."]}